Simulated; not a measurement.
{"formula": "RbPCl4", "space_group": "C2/m", "property": "one free layer's structure and bands, and the energy to peel it off the crystal", "method": {"name": "r²SCAN+rVV10, with HSE06 for the gap that is marked so", "program": "dft", "known_error": "In our tests its exfoliation energies lay within the wide scatter of measurements for three crystals and 35% under the one measurement for a fourth, the gaps of 11 monolayers were on average a fifth narrower than tunnelling spectra give on a substrate (which itself narrows them), and the ionisation energies of three dichalcogenides were within 0.15 eV of the usual values on a substrate, so that with the narrow gaps their affinities came out 0.4 to 0.6 eV too large, while wide-gap BN's ionisation energy was 1.5 eV too small. Those tests were all without HSE06."}, "notes": ["The layer's values leave out spin–orbit coupling.", "The shortest contact between the crystal's layers is Cl–Cl.", "The layer was relaxed with about 14 Å of vacuum between its images, keeping its symmetry, and wasn't tested for distortions or unstable vibrations. Its cell is converged to about 0.3% by its stress, with any steps made between relaxations in fixed cells.", "The space group and the ground state are the bulk crystal's, as are the sizes of the errors in the later notes, though their warnings about the method hold for the layer too.", "The remaining notes are on the crystal's structure and ground state.", "The gap of a halide in r²SCAN+rVV10 is typically 25 to 35% too narrow, by our tests."], "caution": "Some of these results are doubtful; see the notes after them.", "values": {"exfoliation_energy_meV_per_Å2": 5.8, "exfoliation_energy_meV_per_atom": 17, "exfoliation_energy_from_a_better_stacking_meV_per_Å2": 8.6, "layer_band_gap_eV": 3.62, "layer_gap_is_direct": true, "layer_valence_top_at": "Γ", "layer_conduction_bottom_at": "Γ", "layer_band_gap_hse06_eV": 4.49, "layer_ionisation_energy_eV": 6.24, "layer_electron_affinity_eV": 2.63, "layer_magnetic_order": "none", "layer_thickness_between_outermost_nuclei_Å": 8.13, "layer_strain_when_freed_percent": {"least": -0.5, "greatest": 0.4}, "layer_spacing_in_the_crystal_Å": 10.9, "shortest_contact_between_layers_Å": 3.63}, "structure": {"free_layer": {"layer_group_in_its_standard_setting": "c2/m11", "cell": {"a": 5.964, "b": 5.964, "gamma": 101.17}, "columns": ["element", "x", "y", "height_Å"], "atoms": [["Rb", 0.2307, 0.7693, -1.246], ["Rb", 0.7693, 0.2307, 1.246], ["P", 0.5672, 0.4328, -2.733], ["P", 0.4328, 0.5672, 2.733], ["Cl", 0.3667, 0.2098, -4.065], ["Cl", 0.7902, 0.6333, -4.065], ["Cl", 0.7786, 0.2214, -2.085], ["Cl", 0.2637, 0.2637, 0.0], ["Cl", 0.7363, 0.7363, 0.0], ["Cl", 0.2214, 0.7786, 2.085], ["Cl", 0.2098, 0.3667, 4.065], ["Cl", 0.6333, 0.7902, 4.065]], "relaxed_in": "r²SCAN+rVV10"}, "bulk_crystal": {"cell": {"a": 9.262, "b": 7.544, "c": 11.55, "beta": 109.33}, "sites": [["Rb", "4i", 0.1817, 0, 0.8848], ["P", "4i", 0.4635, 0, 0.7546], ["Cl", "4g", 0, 0.2636, 0], ["Cl", "4i", 0.3016, 0, 0.1909], ["Cl", "8j", 0.0798, 0.2874, 0.3683]], "relaxed_in": "r²SCAN+rVV10", "starting_structure": "a calculated one from the Alexandria database"}}, "ground_state": {"method": "r²SCAN+rVV10", "program": "dft", "energy_above_hull_meV_per_atom": 60, "magnetic_order": "none"}, "notes_on_the_results": {"notes": ["By an estimate from runs of rigid layers, the crystal would gain 2.8 meV/Å² by sliding its layers to another stacking.", "Where the edges lie is less sure than the gap, since other valleys may come close.", "In HSE06, by the DFT code, at the same positions and without spin–orbit coupling, the layer's gap is 4.49 eV, direct or nearly so. The crystal's gap in HSE06 is 4.42 eV.", "The remaining notes are on the crystal's structure and ground state.", "The crystal's relaxation moved far from the starting structure."]}, "run_times": {"this_property": ["r²SCAN+rVV10 single point, 8 runs (12 atoms): from 17 s (48 k-points) to 26 s (16 k-points, cell with vacuum) on 4 vCPUs (Intel Xeon), summing to 2.9 min.", "r²SCAN+rVV10 single point, 31 runs (12 atoms, 48 k-points): 3 to 11 s each on 16 vCPUs, summing to 3.3 min.", "r²SCAN+rVV10 relaxation in a fixed cell, 4 runs (12 atoms, 16 k-points, cell with vacuum): from 10 s to 18 s (both of those: 6 steps) on 16 vCPUs (Intel Xeon), summing to 57 s.", "r²SCAN+rVV10 single point with band energies, 2 runs (12 atoms, 16 k-points, cell with vacuum): 12 s (bands at 12 k-points) and 13 s (bands at 41 k-points) on 16 vCPUs (Intel Xeon).", "HSE06 single point with band energies (12 atoms, 12 k-points, bands at 2 k-points, cell with vacuum): 16 s on 32 vCPUs (Intel Xeon).", "HSE06 single point with band energies (12 atoms, 16 k-points, bands at 2 k-points): 14 s on 16 vCPUs (Intel Xeon).", "Together these used 99 vCPU-minutes."]}}